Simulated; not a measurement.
{"material": "amorphous SiO₂/largely crystalline HfO₂ with an oxide layer of 50% Be and 50% Nb, at 10.9×10¹⁴ cations/cm²", "family": "thinner and thicker dipole layers between amorphous silica and largely crystalline hafnia", "design": {"dopant": "Nb", "codopant": "Be", "share": 50, "cations": 12}, "added_cations_1e14_per_cm2": {"Be": 5.44, "Nb": 5.44}, "method": "Learned potentials made this structure. NEP89 quenched the two films, and PET-MAD relaxed them, and then, with every mass set to 25 u, melted the middle of the stack at 5000 K, held it at 3200 K for 4.5 ps, cooled it to 1400 K in 9 ps and then to 100 K, and relaxed it. r²SCAN at 500 eV (PAW, Γ point, dipole correction) then relaxed it for up to 12 steps, towards 0.12 eV/Å. Atoms tagged 0 stayed where the potentials put them, and those tagged 2 moved as one body. The undoped stacks' and crystalline oxides' values were calculated beforehand in the DFT code, with the same PAW files. A threshold shift is the vacuum step of a blank, which is the same stack with a layer of HfO₂, less this stack's. The blank's layer has as many cations as this one. What HSE06 adds to the blank is taken from a blank with eight. No cell was tested for whether bonds still join the silica to the hafnia.", "check_against_measurements": "At this dose the method failed its check. With La, Al and Y, mean shifts from the blank were 0.37 V off, where predicting no shift gives 0.29, though the three came out in the measured order. From the stack with no layer, which wasn't the check's zero, they were 0.20 V off. The measured values were interpolated or scaled from other doses, and the other elements and quantities are unchecked at this one. No measured shift was compared for Be. No measured shift was compared for Nb.", "limits": "There is no silicon channel, gate metal or fixed charge, and the layer was put at the interface by hand. The potentials have no explicit long-range electrostatics. PET-MAD's energies favour large dipoles more than r²SCAN's do, so it probably exaggerates differences between layers. The slab's free faces can set its gap. The melt's height is fixed by an assumed volume for each oxide, which the added thickness mostly repeats.", "note": "This is one small glass. Its step scatters from glass to glass by 0.6 to 1.2 V, depending on the layer, so only the mean of many is a prediction. A state's shares are as the DFT code divides it among the atoms, and another division would give other shares.", "zero_of_the_shifts": "The blank only adds HfO₂ to HfO₂, which should shift nothing, yet its vacuum step lies 0.41 ± 0.05 V from that of the stack with no layer, for an unknown cause. So the zero of these shifts is unsure by about that much, and those from the blank were mostly more negative than the measured ones. This layer's mean shift is negative from the blank and positive from the stack with no layer, so the calculation doesn't show which way it moves a threshold.", "threshold_shift_of_all_cells_V": {"mean": -0.128, "standard_error": 0.07, "cells": 126, "mean_from_the_stack_with_no_layer": 0.292}, "r2SCAN": {"vacuum_step_hafnia_less_silica_eV": -2.152, "slab_gap_eV": 3.199, "highest_filled_state_shares": {"O": 0.95, "Si": 0.02, "Hf": 0.0, "Be": 0.02, "Nb": 0.01}, "lowest_empty_state_shares": {"O": 0.3, "Si": 0.0, "Hf": 0.01, "Be": 0.01, "Nb": 0.68}, "threshold_shift_V": 0.754, "largest_force_left_eV_per_angstrom": 0.109, "dopants": {"Be": {"effective_coordination_number": 3.12, "oxygen_bond_angstrom": 1.554, "share_of_its_oxygens_on_Si": 0.4, "share_of_its_oxygens_on_Hf": 0.2}, "Nb": {"effective_coordination_number": 4.74, "oxygen_bond_angstrom": 1.928, "share_of_its_oxygens_on_Si": 0.25, "share_of_its_oxygens_on_Hf": 0.25}}, "Si_O_Si_bridges": 44, "oxygens_on_one_Si": 9, "O_O_bonds": 0}, "structure_from_the_learned_potentials": {"cell_angstrom": [10.5, 10.5, 30.0], "elements": "O Si O O O Si Si Si Si O O Si O O Si O O Si O O O Si O O O O O Si Si Si O O O O O Si O Si O Si O O O Si Si O O O Si Si O O Si O Si O O O O O O Si O O Si O O O O O O Si Hf O O Hf O Hf O Hf O O Hf O Hf O O O O O Hf Hf Hf O O Hf O O O Hf O Hf O Hf O O O O Hf Hf Hf Hf O Hf O O O Hf O O O O O Hf O Hf O O O O Hf O O O O Hf O O O O O Hf O O O O Be O Be O O Be O O O Be O O Nb O Nb O O O Nb O Nb Be O Be O Nb O Nb O O O", "tags": "000101101000011110101101111000110100010111000001100111101000011001010111222211211122221111112221221122221111221112222112212122111112211121222211111111111111111111111111111111111", "positions_angstrom": [[9.705, 2.914, 5.468], [5.353, 4.503, 6.879], [2.316, 9.972, 5.993], [4.954, 4.191, 10.895], [0.91, 6.389, 7.808], [9.583, 6.116, 13.043], [5.301, 8.165, 13.556], [0.956, 6.766, 6.209], [0.826, 8.23, 11.335], [6.154, 0.969, 8.074], [7.594, 1.298, 5.906], [10.492, 2.656, 8.618], [0.578, 3.699, 7.523], [7.812, 8.555, 10.399], [3.213, 1.306, 11.118], [1.493, 7.249, 10.211], [2.483, 0.097, 10.309], [9.18, 1.547, 6.244], [5.595, 9.893, 9.96], [6.654, 5.392, 6.499], [5.87, 4.317, 13.556], [2.736, 9.794, 13.351], [1.204, 1.643, 8.996], [4.98, 6.581, 13.373], [5.926, 8.68, 12.19], [5.706, 2.149, 12.774], [7.292, 3.996, 11.004], [7.882, 5.614, 7.505], [3.874, 9.891, 6.529], [2.011, 6.292, 8.994], [10.243, 7.403, 12.247], [6.327, 6.322, 10.102], [5.508, 2.968, 6.362], [9.611, 4.696, 12.208], [10.183, 0.298, 5.895], [0.75, 9.684, 6.458], [4.953, 0.424, 5.826], [7.739, 7.075, 9.777], [9.308, 1.839, 7.843], [3.235, 4.292, 10.947], [0.239, 9.572, 10.537], [2.648, 2.806, 11.321], [0.666, 5.363, 5.386], [6.073, 1.426, 6.508], [3.725, 6.947, 6.692], [9.153, 5.271, 6.66], [5.13, 4.514, 8.5], [2.444, 4.842, 9.621], [8.916, 4.5, 10.736], [10.303, 4.247, 6.201], [4.221, 5.457, 6.234], [9.849, 3.438, 9.91], [1.113, 10.499, 9.462], [7.365, 0.33, 11.798], [6.202, 4.715, 9.75], [3.804, 10.355, 8.093], [6.45, 10.489, 14.27], [2.442, 7.147, 5.756], [4.506, 8.368, 6.454], [0.769, 9.697, 8.091], [0.193, 8.203, 5.992], [6.691, 9.52, 11.067], [8.475, 8.79, 18.807], [7.91, 7.113, 8.155], [4.909, 0.551, 9.043], [1.968, 8.763, 12.361], [7.689, 4.542, 8.726], [4.451, 1.655, 10.096], [3.37, 6.848, 8.288], [4.001, 8.984, 13.983], [8.925, 6.091, 10.308], [6.899, 1.082, 13.166], [1.012, 6.661, 24.175], [1.004, 2.659, 22.607], [1.012, 5.184, 22.792], [4.51, 1.407, 24.188], [8.489, 0.421, 16.006], [2.791, 10.233, 19.093], [2.762, 5.51, 24.608], [1.122, 2.403, 20.532], [5.292, 3.462, 18.647], [9.746, 9.054, 21.007], [6.26, 4.07, 23.081], [6.262, 0.259, 24.614], [1.008, 1.404, 24.187], [8.008, 10.438, 22.793], [0.65, 8.643, 18.813], [2.758, 3.719, 20.981], [4.484, 9.032, 19.263], [10.438, 5.753, 17.538], [6.424, 5.06, 19.235], [4.434, 2.622, 20.412], [8.011, 6.66, 24.178], [4.507, 7.908, 22.6], [1.01, 10.439, 22.786], [9.672, 4.861, 19.21], [2.759, 2.701, 24.562], [8.005, 2.66, 22.602], [4.47, 2.846, 15.331], [9.798, 10.328, 19.429], [6.263, 7.95, 24.555], [8.009, 1.409, 24.186], [4.511, 10.435, 22.799], [2.76, 4.068, 23.086], [9.773, 3.81, 20.983], [2.65, 9.55, 17.155], [9.817, 1.307, 20.807], [4.478, 0.957, 18.489], [6.26, 9.322, 23.083], [9.759, 9.325, 23.072], [6.2, 10.296, 19.19], [9.695, 7.597, 17.532], [6.085, 1.335, 20.572], [4.511, 6.655, 24.183], [2.754, 7.953, 24.553], [9.753, 2.704, 24.564], [8.006, 7.91, 22.593], [1.124, 7.636, 20.566], [9.907, 2.566, 16.602], [9.761, 5.515, 24.606], [4.51, 5.184, 22.792], [0.67, 3.488, 18.858], [9.761, 7.955, 24.543], [4.511, 7.419, 20.405], [4.507, 2.656, 22.602], [2.759, 9.321, 23.078], [6.551, 2.176, 16.737], [7.721, 4.362, 15.526], [2.483, 9.183, 20.858], [6.54, 9.077, 20.808], [8.069, 7.645, 20.476], [9.762, 0.26, 24.603], [6.26, 5.509, 24.606], [2.877, 6.753, 16.994], [4.911, 6.291, 18.679], [7.968, 2.321, 20.512], [2.756, 0.258, 24.606], [8.069, 6.251, 18.757], [8.01, 5.187, 22.79], [1.012, 7.909, 22.589], [6.257, 2.701, 24.557], [9.758, 4.072, 23.087], [6.245, 3.86, 20.944], [0.786, 7.849, 16.255], [0.978, 0.886, 18.827], [2.525, 1.472, 16.518], [6.041, 3.668, 12.058], [3.382, 0.587, 12.556], [2.331, 0.003, 15.983], [9.922, 6.5, 20.421], [2.935, 5.251, 12.151], [2.188, 8.122, 16.936], [6.352, 6.484, 20.733], [2.733, 6.566, 20.414], [1.582, 4.126, 15.929], [5.177, 3.003, 14.012], [8.054, 3.669, 18.982], [7.99, 2.039, 13.952], [7.318, 9.516, 15.774], [3.03, 3.35, 17.975], [4.442, 2.441, 17.129], [8.522, 8.075, 16.072], [1.871, 10.272, 14.59], [6.263, 9.683, 17.24], [6.547, 5.727, 14.662], [5.419, 5.795, 16.157], [1.258, 2.773, 17.11], [4.344, 6.313, 17.212], [8.028, 6.32, 13.513], [3.534, 6.039, 13.227], [2.598, 6.332, 14.4], [8.115, 2.486, 15.823], [6.356, 7.943, 14.775], [1.365, 6.047, 15.63], [10.412, 5.894, 14.432], [8.046, 0.804, 19.078], [2.877, 1.278, 20.48]]}, "structure_after_r2SCAN": {"cell_angstrom": [10.5, 10.5, 30.0], "elements": "O Si O O O Si Si Si Si O O Si O O Si O O Si O O O Si O O O O O Si Si Si O O O O O Si O Si O Si O O O Si Si O O O Si Si O O Si O Si O O O O O O Si O O Si O O O O O O Si Hf O O Hf O Hf O Hf O O Hf O Hf O O O O O Hf Hf Hf O O Hf O O O Hf O Hf O Hf O O O O Hf Hf Hf Hf O Hf O O O Hf O O O O O Hf O Hf O O O O Hf O O O O Hf O O O O O Hf O O O O Be O Be O O Be O O O Be O O Nb O Nb O O O Nb O Nb Be O Be O Nb O Nb O O O", "tags": "000101101000011110101101111000110100010111000001100111101000011001010111222211211122221111112221221122221111221112222112212122111112211121222211111111111111111111111111111111111", "positions_angstrom": [[9.705, 2.914, 5.468], [5.353, 4.503, 6.879], [2.316, 9.972, 5.993], [5.009, 4.192, 10.876], [0.91, 6.389, 7.808], [9.651, 6.217, 13.012], [5.411, 8.246, 13.582], [0.956, 6.766, 6.209], [0.894, 8.295, 11.321], [6.154, 0.969, 8.074], [7.594, 1.298, 5.906], [10.492, 2.656, 8.618], [0.578, 3.699, 7.523], [7.84, 8.591, 10.356], [3.248, 1.341, 11.084], [1.543, 7.291, 10.207], [2.509, 0.125, 10.297], [9.18, 1.547, 6.244], [5.583, 9.917, 10.0], [6.654, 5.392, 6.499], [5.99, 4.392, 13.49], [2.834, 9.87, 13.326], [1.204, 1.643, 8.996], [5.086, 6.662, 13.372], [6.068, 8.75, 12.231], [5.821, 2.21, 12.689], [7.362, 4.033, 11.004], [7.882, 5.614, 7.505], [3.874, 9.891, 6.529], [2.011, 6.292, 8.994], [10.293, 7.487, 12.212], [6.352, 6.334, 10.108], [5.508, 2.968, 6.362], [9.693, 4.776, 12.214], [10.183, 0.298, 5.895], [0.75, 9.684, 6.458], [4.953, 0.424, 5.826], [7.757, 7.096, 9.77], [9.308, 1.839, 7.843], [3.289, 4.309, 10.936], [0.269, 9.62, 10.541], [2.683, 2.834, 11.318], [0.666, 5.363, 5.386], [6.073, 1.426, 6.508], [3.725, 6.947, 6.692], [9.153, 5.271, 6.66], [5.13, 4.514, 8.5], [2.446, 4.852, 9.637], [8.974, 4.539, 10.752], [10.303, 4.247, 6.201], [4.221, 5.457, 6.234], [9.878, 3.461, 9.916], [1.137, 10.515, 9.446], [7.467, 0.396, 11.707], [6.231, 4.729, 9.726], [3.804, 10.355, 8.093], [6.621, 10.586, 14.193], [2.442, 7.147, 5.756], [4.506, 8.368, 6.454], [0.769, 9.697, 8.091], [0.193, 8.203, 5.992], [6.75, 9.57, 11.043], [8.755, 9.067, 18.717], [7.91, 7.113, 8.155], [4.909, 0.551, 9.043], [2.022, 8.842, 12.365], [7.689, 4.542, 8.726], [4.46, 1.702, 10.044], [3.37, 6.848, 8.288], [4.095, 9.057, 13.97], [8.954, 6.12, 10.3], [7.038, 1.176, 13.07], [1.324, 6.952, 24.075], [1.315, 2.949, 22.507], [1.324, 5.475, 22.691], [4.822, 1.698, 24.087], [8.66, 0.594, 15.891], [3.072, 10.508, 18.956], [3.073, 5.801, 24.507], [1.416, 2.687, 20.425], [5.518, 3.745, 18.603], [10.043, 9.334, 20.915], [6.571, 4.361, 22.981], [6.574, 0.549, 24.514], [1.32, 1.694, 24.087], [8.32, 10.728, 22.693], [0.913, 8.926, 18.71], [3.058, 4.001, 20.873], [4.773, 9.341, 19.218], [10.69, 6.0, 17.421], [6.693, 5.336, 19.132], [4.741, 2.892, 20.348], [8.322, 6.95, 24.078], [4.818, 8.198, 22.5], [1.322, 10.73, 22.686], [9.952, 5.131, 19.107], [3.07, 2.991, 24.462], [8.317, 2.951, 22.502], [4.623, 2.853, 15.203], [10.08, 10.611, 19.345], [6.574, 8.241, 24.455], [8.321, 1.699, 24.086], [4.823, 10.726, 22.698], [3.072, 4.359, 22.986], [10.087, 4.094, 20.876], [2.954, 9.715, 17.06], [10.106, 1.588, 20.726], [4.754, 1.237, 18.37], [6.571, 9.612, 22.983], [10.071, 9.615, 22.972], [6.487, 10.577, 19.1], [9.953, 7.86, 17.439], [6.379, 1.61, 20.487], [4.822, 6.945, 24.082], [3.065, 8.244, 24.452], [10.064, 2.995, 24.463], [8.317, 8.2, 22.492], [1.409, 7.942, 20.46], [10.131, 2.75, 16.488], [10.073, 5.806, 24.505], [4.821, 5.474, 22.692], [0.96, 3.757, 18.734], [10.072, 8.246, 24.442], [4.812, 7.7, 20.309], [4.818, 2.947, 22.502], [3.07, 9.612, 22.978], [6.78, 2.416, 16.663], [7.937, 4.491, 15.38], [2.738, 9.503, 20.747], [6.85, 9.36, 20.716], [8.362, 7.918, 20.376], [10.073, 0.551, 24.503], [6.572, 5.799, 24.506], [3.102, 6.902, 16.862], [5.164, 6.573, 18.591], [8.258, 2.6, 20.416], [3.067, 0.549, 24.506], [8.351, 6.523, 18.663], [8.321, 5.478, 22.69], [1.324, 8.2, 22.489], [6.569, 2.992, 24.456], [10.07, 4.363, 22.986], [6.564, 4.145, 20.855], [1.03, 8.086, 16.155], [1.246, 1.158, 18.755], [2.713, 1.643, 16.52], [6.132, 3.718, 12.007], [3.51, 0.62, 12.502], [2.551, 0.194, 15.93], [10.218, 6.784, 20.301], [3.048, 5.273, 12.147], [2.475, 8.296, 16.789], [6.648, 6.759, 20.634], [3.025, 6.877, 20.346], [1.723, 4.316, 15.716], [5.318, 3.068, 13.911], [8.333, 3.944, 18.891], [8.128, 2.154, 13.827], [7.501, 9.66, 15.69], [3.289, 3.745, 17.663], [4.699, 2.713, 17.032], [8.745, 8.258, 15.984], [2.02, 10.437, 14.567], [6.502, 9.891, 17.182], [6.667, 5.798, 14.596], [5.588, 5.757, 16.15], [1.481, 3.02, 16.976], [4.533, 6.413, 17.152], [8.093, 6.459, 13.442], [3.647, 6.142, 13.152], [2.659, 6.584, 14.236], [8.334, 2.623, 15.693], [6.442, 8.03, 14.828], [1.498, 6.252, 15.515], [10.472, 6.064, 14.417], [8.33, 1.087, 18.994], [3.174, 1.576, 20.34]]}, "run_times": ["melt and quench of 2 cells with the learned potential PET-MAD, 64 runs (177 atoms): 2,100 to 5,420 s each on 4 vCPUs (AMD EPYC, Intel Xeon).", "r²SCAN relaxation, 127 runs (177 atoms): 115 to 738 s each on 16 vCPUs (AMD EPYC, Intel Xeon).", "HSE06 single point, 4 runs (177 atoms): 435 to 541 s each on 16 vCPUs (AMD EPYC)."]}